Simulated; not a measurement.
{"formula": "CaPt2Zn3", "space_group": "Cmcm", "property": "Bader charges", "method": {"name": "r²SCAN, with Bader's analysis of the density", "program": "our DFT code", "known_error": "In our tests on over 100 crystals, our DFT code's and VASP's mean charges of an element differed by 0.01 e in the median, and by about 0.3 e at most, in perchlorates, where our DFT code's match a calculation with all the electrons."}, "notes": ["Sites are numbered by element in the order of the structure's list, and are given only where an element's atoms differ by 0.05 e or more.", "A Bader charge is not an oxidation state: in a salt it's usually smaller, and in an alloy it also counts how the atoms share the space.", "Our own script averages the atoms' charges, and gives any maximum of the density on a bond between two like atoms of a non-metal or metalloid to those atoms.", "Electrons between the atoms, as in an electride, count as an atom's unless the density has a maximum there.", "The values leave out spin–orbit coupling."], "structure": {"cell": {"a": 9.383, "b": 8.276, "c": 5.567}, "sites": [["Ca", "4c", 0, 0.1487, 0.25], ["Pt", "8e", 0.2718, 0, 0], ["Zn", "4c", 0, 0.5361, 0.25], ["Zn", "8g", 0.1844, 0.765, 0.25]], "relaxed_in": "r²SCAN", "starting_structure": "a calculated one from the Alexandria database"}, "values": {"mean_charges_e": {"Ca": 1.44, "Pt": -1.12, "Zn": 0.27}, "charges_of_unlike_sites_e": {"Zn1": 0.32, "Zn2": 0.24}, "mean_basin_volumes_Å3": {"Ca": 14.5, "Pt": 23.9, "Zn": 15.3}}, "ground_state": {"method": "r²SCAN", "program": "our DFT code", "energy_above_hull_meV_per_atom": 57, "magnetic_order": "none"}, "notes_on_the_results": {"notes": ["The remaining notes are on the crystal's structure and ground state.", "The crystal lies 57 meV per atom above another structure of this formula, one built by analogy with a form of CaNi₂Zn₃, in space group P6/mmm."]}, "run_times": {"this_property": ["Our DFT code, r²SCAN single point with Bader charges (12 atoms, 420 k-points): 19 s on 16 vCPUs (Intel Xeon)."]}}